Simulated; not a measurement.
{"formula": "La5Ag4Sn", "space_group": "P4/mmm", "property": "magnetic moments under pressure", "method": {"name": "r²SCAN, from cells of slightly less and more volume with the shape and atoms relaxed, at 0 K", "program": "dft", "known_error": "In our tests of r²SCAN on three strongly magnetic metals, the net moment's fall with pressure was within 12% of the measured one in two of them, but three times too small in YFe₂, and in 29 crystals whose d ln m/d ln V was 1 or more, another meta-GGA found no magnetic order in half, and typically differed by a factor of two in the rest."}, "notes": ["The values leave out spin–orbit coupling."], "caution": "The crystal's structure or ground state is in some doubt; see the notes after the results.", "structure": {"cell": {"a": 3.794, "c": 19.683}, "sites": [["La", "1a", 0, 0, 0], ["La", "2g", 0, 0, 0.1958], ["La", "2g", 0, 0, 0.3934], ["Ag", "2h", 0.5, 0.5, 0.0985], ["Ag", "2h", 0.5, 0.5, 0.2892], ["Sn", "1d", 0.5, 0.5, 0.5]], "relaxed_in": "r²SCAN", "starting_structure": "a calculated one from the Alexandria database"}, "values": {"log_moment_slope_with_log_volume": 0.13, "hydrostatic_bulk_modulus_GPa": 54.1}, "ground_state": {"method": "r²SCAN", "program": "dft", "energy_above_hull_meV_per_atom": 57, "magnetic_order": "ferromagnetic", "kind_of_order_is_decided_in_this_method": false}, "notes_on_the_results": {"notes": ["With 2% less and more volume (steps of 0.02 in ln V), and the shape and atoms relaxed, in the same magnetic order, the pressure changes by +1.12 and −1.04 GPa, which is a bulk modulus of 54.1 GPa. Each 1% of volume changes a by 0.40% and c by 0.20%.", "The integral of the spin density's size, which is 0.08 μB per atom, changes by −0.21% when squeezed and by +0.31% when stretched, so d ln m/d ln V is 0.13. The net moment changes by 0.000 and +0.001 μB per formula unit.", "The remaining notes are on the crystal's structure and ground state.", "The magnetic order is undecided, since a rougher run with opposed spins, which are slight within the atomic spheres, ended near or below parallel spins and wasn't followed up. DFT often gives a metal weak moments that the real one lacks, so this one's may not be real."]}, "run_times": {"this_property": ["r²SCAN relaxation in a fixed cell, 5 runs (10 atoms, 324 k-points, spin-polarised): from 28 s (1 step) to 84 s (3 steps) on 16 vCPUs (Intel Xeon), summing to 4.1 min."]}}